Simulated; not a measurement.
{"formula": "K3PmHo2S6", "space_group": "C2/m", "property": "effective masses", "method": {"name": "r²SCAN+rVV10 without spin–orbit coupling or phonons, as the bare bands' conductivity masses, averaged over each edge's carriers at 300 K", "program": "Our DFT code and BoltzTraP2 26.3.1", "known_error": "We have no test with 4f electrons in the core, and in our tests against HSE06 with spin–orbit coupling, r²SCAN's mean masses were 8% off for the electrons of 12 semiconductors and 13% off for the holes of nine, which were mostly too light."}, "notes": ["A carrier's mass is the harmonic mean over directions.", "The distance to the next band is the least at one k-point, among the states within 0.1 eV of the edge.", "Real 4f levels, which are left out, can lie within the gap, and then take the place of a band edge.", "Coordinates of k are in the reciprocal axes of the conventional cell.", "The remaining notes are on the crystal's structure and ground state.", "Pm and Ho are calculated as trivalent, with their 4f electrons held in the core, so those moments and levels are left out. Their PAW files are pslibrary's, regenerated with an added f projector that was set by agreement with VASP.", "The gap in r²SCAN+rVV10 is usually too narrow, but the 4f levels that are left out, above all Pr's and Tb's, can really lie inside a wide gap, and make the real one narrower still."], "values": {"electron_mass_mₑ": 0.55, "electron_masses_by_direction_mₑ": {"along b": 0.5, "along a": 0.5, "normal to the ab plane": 0.72}, "electron_density_of_states_mass_mₑ": 1.4, "effective_density_of_conduction_states_at_300_K_per_cm3": 4.1e+19, "conduction_bottom_at": "zone-boundary point k = (0, 1, 0)", "distance_to_the_next_conduction_band_eV": 0.47, "hole_mass_mₑ": 0.88, "hole_masses_by_direction_mₑ": {"along a": 0.64, "along b": 0.64, "normal to the ab plane": 3.6}, "hole_density_of_states_mass_mₑ": 1.6, "effective_density_of_valence_states_at_300_K_per_cm3": 5.3e+19, "valence_top_at": "Γ", "distance_to_the_next_valence_band_eV": 0.0}, "structure": {"cell": {"a": 7.004, "b": 12.134, "c": 7.637, "beta": 107.82}, "sites": [["K", "2a", 0, 0, 0], ["K", "4g", 0, 0.3347, 0], ["Pm", "2d", 0, 0.5, 0.5], ["Ho", "4h", 0, 0.1669, 0.5], ["S", "4i", 0.2267, 0, 0.705], ["S", "8j", 0.2393, 0.3292, 0.7053]], "relaxed_in": "r²SCAN+rVV10", "starting_structure": "a calculated one from the Alexandria database"}, "ground_state": {"method": "r²SCAN+rVV10", "program": "our DFT code", "energy_above_hull_meV_per_atom": 3, "magnetic_order_without_4f_moments": "none"}, "notes_on_the_results": {"notes": ["Two bands meet at the valence top, to within 5 meV."]}, "run_times": {"this_property": ["Our DFT code, r²SCAN+rVV10 single point with band energies, 6 runs (12 atoms, 40 k-points): from 5 s (bands at 55 k-points) to 42 s (bands at 320 k-points) on 16 vCPUs, summing to 2.0 min.", "BoltzTraP2, band interpolation and Boltzmann transport (12 atoms, 6 bands, 724 irreducible k-points): 34 s on 4 vCPUs (AMD EPYC).", "Together these used 35 vCPU-minutes."]}}